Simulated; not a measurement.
{"formula": "Na2PtC2", "space_group": "P-3m1", "property": "lattice thermal conductivity", "of": {"temperature_K": 600}, "method": {"name": "the phonons' Boltzmann equation with three-phonon, four-phonon and isotope scattering, and wave-like tunnelling between branches, on forces from r²SCAN", "program": "The DFT code, phono3py 4.13 and FourPhonon 1.3, with our own scripts for the force constants", "known_error": "In our test of r²SCAN near 300 K on 7 crystals with such strongly damped phonons, it was typically a factor of 1.4 from the measured value, and mostly too low."}, "notes": ["The crystal is taken as perfectly ordered, and any mixing of its elements on one kind of site, as in a solid solution, would usually lower the conductivity, and greatly if their masses differ widely.", "The conductivity is a mean over directions, for the perfect lattice as it is at 0 K, whether or not that survives to this temperature.", "The force constants were fitted to the forces in 114 randomly displaced supercells, with Born charges found by perturbation theory with r²SCAN.", "The strongest bonds set the cubic forces' share, which says little of a loosely held atom.", "The carriers' medians are weighted by the heat that each mode carries, and that of the free path needn't be the product of the other two. These medians follow whichever modes still carry the heat, so more scattering can raise them.", "The carriers' speed along a direction is only its part that way, and the figures that name no direction are of the mean.", "Branches are counted from the lowest at each wavevector.", "The phonons' mesh has 2,925 wavevectors, and a listed mode's share of the heat is that of all its equivalent wavevectors together. The modes nearest Γ also stand for the longer waves that the mesh misses, so their shares, and those of the lowest frequencies, depend on the mesh. The four-phonon rates are sampled at random, so the lifetime and share of a mode that is scattered mostly that way can be far off.", "Tunnelling between branches is in the conductivity, and is left out of the shares of the heat and of the medians.", "Wavevectors q are in the reciprocal axes of the conventional cell.", "The values leave out spin–orbit coupling.", "The remaining notes are on the crystal's structure and ground state.", "The ground state's two gaps alone don't show whether spin–orbit coupling has inverted the bands.", "In an intermetallic compound, boride, carbide or silicide of a transition metal, the gap in r²SCAN can be too wide as well as too narrow.", "With spin–orbit coupling a gap in r²SCAN is usually too narrow, unless the bands are inverted, so it needn't be nearer the real one than the gap without."], "caution": "Some of these results are doubtful; see the notes after them.", "values": {"conductivity_W_per_m_K": 4.2, "conductivity_by_axis_W_per_m_K": {"a": 1.0, "b": 1.0, "c": 10}, "isotopically_pure_conductivity_W_per_m_K": 4.2, "conductivity_in_100_nm_grains_W_per_m_K": 3.5, "conductivity_by_axis_within_one_100_nm_grain_W_per_m_K": {"a": 0.81, "b": 0.81, "c": 9.0}, "frequency_below_which_heat_is_carried_in_100_nm_grains_cm-1": {"50%": 62, "90%": 590}, "percent_of_heat_by_the_lowest_three_branches_in_100_nm_grains": 59, "lattice_thermal_diffusivity_mm2_per_s": 2.0, "isochoric_heat_capacity_MJ_per_m3_K": 2.09, "heat_carriers": {"median_free_path_nm": 17, "median_speed_km_per_s": 5.7, "median_lifetime_ps": 2.4, "percent_of_heat_capacity_that_carries_half_the_heat": 1.6}, "heat_carriers_along_the_best_direction": {"median_speed_km_per_s": 6.7, "median_lifetime_ps": 2.2, "percent_of_heat_capacity_that_carries_half_the_heat": 1.1}, "heat_carriers_along_the_worst_direction": {"median_speed_km_per_s": 1.3, "median_lifetime_ps": 7.5, "percent_of_heat_capacity_that_carries_half_the_heat": 0.39}, "frequency_below_which_heat_is_carried_cm-1": {"50%": 61, "90%": 589}, "percent_of_heat_by_frequency_cm-1": {"0 to 100": 62, "100 to 200": 14, "200 to 300": 3, "300 to 400": 4, "400 to 500": 6, "500 to 600": 4, "600 to 700": 7}, "percent_of_heat_by_branch": {"1": 6, "2": 29, "3": 29, "4": 3, "5": 5, "6": 2, "7 to 15": 26}, "modes_that_carry_the_most_heat": [{"branch": 3, "at": "q = (1/15, 1/15, 1/13)", "equivalent_wavevectors": 12, "frequency_cm-1": 49, "speed_km_per_s": 8.2, "lifetime_ps": 7.3, "percent_of_heat": 3.2}, {"branch": 3, "at": "q = (1/15, 0, 1/13)", "equivalent_wavevectors": 6, "frequency_cm-1": 48, "speed_km_per_s": 8.6, "lifetime_ps": 9.7, "percent_of_heat": 2.8}, {"branch": 3, "at": "q = (0, 1/15, 1/13)", "equivalent_wavevectors": 6, "frequency_cm-1": 48, "speed_km_per_s": 8.5, "lifetime_ps": 9.7, "percent_of_heat": 2.7}, {"branch": 3, "at": "q = (2/15, 1/15, 1/13)", "equivalent_wavevectors": 12, "frequency_cm-1": 52, "speed_km_per_s": 7.8, "lifetime_ps": 5.7, "percent_of_heat": 2.0}, {"branch": 3, "at": "q = (1/15, 0, 0)", "equivalent_wavevectors": 6, "frequency_cm-1": 18, "speed_km_per_s": 3.2, "lifetime_ps": 40, "percent_of_heat": 1.9}, {"branch": 3, "at": "q = (2/15, 0, 1/13)", "equivalent_wavevectors": 6, "frequency_cm-1": 50, "speed_km_per_s": 8.3, "lifetime_ps": 7.3, "percent_of_heat": 1.5}, {"branch": 3, "at": "q = (0, 0, 1/13)", "equivalent_wavevectors": 2, "frequency_cm-1": 47, "speed_km_per_s": 8.7, "lifetime_ps": 12, "percent_of_heat": 1.3}, {"branch": 2, "at": "q = (1/15, 0, 0)", "equivalent_wavevectors": 6, "frequency_cm-1": 10, "speed_km_per_s": 1.8, "lifetime_ps": 81, "percent_of_heat": 1.2}], "heat_capacity_weighted_anharmonic_linewidth_percent_of_frequency": 7.5, "that_linewidth_without_four_phonon_scattering_percent": 4.5, "cubic_forces_at_classical_thermal_displacements_percent_of_harmonic": 24, "four_phonon_percent_of_heat_carrying_phonons_scattering": 30, "tunnelling_percent_of_conductivity": 7}, "structure": {"cell": {"a": 4.484, "c": 5.189}, "sites": [["Na", "2d", "1/3", "2/3", 0.272], ["Pt", "1a", 0, 0, 0], ["C", "2c", 0, 0, 0.3781]], "relaxed_in": "r²SCAN", "starting_structure": "a calculated one from the Materials Project"}, "ground_state": {"method": "r²SCAN", "program": "dft", "energy_above_hull_meV_per_atom": 0, "magnetic_order": "none"}, "notes_on_the_results": {"notes": ["The conductivity would be 3% lower in the relaxation-time approximation.", "Our own correction for the longest sound waves, which phono3py's mesh samples poorly, gives 5% of the conductivity.", "The grains' walls are taken to scatter every phonon. The conductivity in grains includes 0.29 W/(m K) of tunnelling, which was calculated again with the walls' scattering added to the modes' widths. The values by axis within one grain include tunnelling.", "Tunnelling isn't calculated again for the mean value with one isotope of each element, but is held at 0.29 W/(m K).", "No value is given without four-phonon scattering, since it came out over three times as high or unphysical, as can happen where a mode has almost no three-phonon decay on the mesh.", "By the fitted force constants, the lowest optical mode at Γ is 94 cm⁻¹, moving the atoms mostly along c, with 83% of its kinetic energy on Na and 15% on Pt; and the lowest mode of the waves that double the cell, at M, is 34 cm⁻¹, moving the atoms mostly along c, with 88% of its kinetic energy on Pt and 11% on C. Under 40 cm⁻¹ the fit can be off by tens of cm⁻¹, and can hide a weak instability. A mode can be low because its atoms are heavy, so these shares needn't show which atom is held most loosely.", "At 600 K its phonons are strongly damped. Heat then also shifts their frequencies, which is left out, and can change the value by a third or more.", "A separate calculation of its harmonic spectrum, by frozen waves, found no imaginary mode at its own wavevectors."]}, "run_times": {"this_property": ["Drawing of randomly displaced supercells: 1 s on 4 vCPUs (AMD EPYC).", "r²SCAN single point, 110 runs: from 9 s (20 atoms, 18 k-points) to 30 s (30 atoms, 16 k-points) on 4 vCPUs (AMD EPYC), summing to 27 min.", "r²SCAN single point, 8 runs (30 atoms): from 7 s (18 k-points) to 12 s (36 k-points) on 16 vCPUs (AMD EPYC), summing to 73 s.", "r²SCAN DFPT permittivity and Born charges with their ground state (5 atoms, 525 k-points, 1,944-point k-mesh for the density and further k-points of its own for the field's response): 21 s on 16 vCPUs (AMD EPYC).", "phono3py and FourPhonon, phonon Boltzmann transport with three-phonon scattering and randomly sampled four-phonon processes, after a fit of force constants to given forces (5 atoms, 2,925 three-phonon q-points): 3.5 min on 16 vCPUs (AMD EPYC).", "Together these used 3.2 vCPU-hours."]}}